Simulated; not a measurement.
{"material": "amorphous Hf₈₀Y₁₂Sr₈ oxynitride with 6% N", "nominal_atomic_percent": {"Hf": 28.51, "N": 3.86, "O": 60.5, "Sr": 2.85, "Y": 4.28}, "how_its_cells_were_made": "The learned potential PET-MAD-S 1.6 cooled 6 melts of about 100 atoms (starting temperature 4400 to 4500 K) at 97 to 99 K/ps, with its pressure corrected to DFT's, to 45% of their starting temperature, and then to 300 K in a few ps. VASP, in r²SCAN+rVV10 without spin, then relaxed each glass's atoms and volume at 0 K. Springs kept the hot anions from pairing. So fast a quench leaves more disorder than a real glass has, and the composition may really crystallise or unmix.", "cell": "Number 1 of 6. One cell's values scatter about the glass's.", "atoms_in_the_cell": {"Hf": 29, "N": 4, "O": 61, "Sr": 3, "Y": 4}, "structure": {"method": "A learned potential's quench, last relaxed in r²SCAN+rVV10 by our DFT code.", "cubic_cell_side_angstrom": 10.938, "positions_angstrom": {"Hf": [[0.51, 0.34, 6.65], [2.74, 6.94, 10.03], [9.34, 0.62, 9.62], [4.74, 10.55, 6.37], [3.89, 3.44, 10.76], [1.83, 8.3, 2.05], [1.56, 1.65, 1.08], [10.09, 2.99, 7.5], [9.95, 7.15, 1.21], [5.99, 10.75, 9.31], [3.97, 10.54, 0.89], [0.19, 6.79, 8.42], [6.78, 5.1, 1.8], [1.39, 5.19, 2.11], [6.44, 8.48, 1.62], [6.81, 2.15, 0.45], [8.06, 5.73, 7.41], [9.5, 4.55, 10.36], [5.3, 7.41, 7.05], [4.07, 7.51, 4.08], [2.09, 8.71, 6.71], [8.51, 8.22, 9.58], [6.72, 0.39, 3.96], [7.72, 6.72, 4.28], [0.73, 2.74, 4.32], [1.08, 9.83, 10.21], [2.69, 1.4, 8.51], [5.81, 5.72, 9.62], [7.98, 3.26, 4.96]], "N": [[9.91, 6.7, 10.16], [1.65, 8.33, 8.75], [4.08, 8.66, 5.88], [2.57, 10.86, 6.66]], "O": [[2.16, 8.72, 4.09], [5.36, 9.36, 7.99], [1.26, 6.77, 6.52], [10.5, 4.98, 1.16], [3.97, 5.4, 10.65], [10.09, 9.58, 9.5], [9.86, 2.72, 9.55], [10.1, 4.95, 8.01], [7.82, 10.06, 8.93], [0.06, 0.6, 0.18], [4.34, 6.16, 5.52], [6.69, 10.56, 5.81], [8.85, 5.43, 5.39], [7.21, 1.54, 9.24], [3.76, 3.2, 8.52], [5.28, 3.76, 1.53], [2.14, 2.45, 10.25], [9.29, 7.43, 7.65], [7.06, 7.27, 6.11], [7.85, 5.09, 9.38], [8.0, 3.88, 0.8], [10.04, 3.06, 5.45], [8.35, 6.43, 2.3], [6.22, 1.5, 2.32], [6.01, 5.19, 7.55], [8.31, 0.83, 0.46], [0.3, 2.3, 2.45], [1.14, 2.48, 7.14], [5.95, 7.13, 3.21], [4.79, 0.93, 7.98], [6.88, 7.3, 8.72], [5.84, 3.68, 10.0], [9.59, 0.96, 7.45], [9.15, 8.02, 4.45], [3.45, 1.31, 1.98], [4.22, 6.76, 8.6], [0.86, 0.37, 8.71], [4.45, 9.15, 2.41], [2.69, 2.49, 4.48], [0.21, 9.35, 6.34], [7.33, 9.75, 2.9], [2.9, 0.02, 10.12], [5.69, 9.63, 0.09], [2.92, 6.51, 2.8], [4.67, 0.47, 4.43], [8.06, 3.52, 7.03], [0.11, 8.89, 1.03], [8.3, 8.46, 0.63], [8.38, 1.49, 4.06], [0.31, 7.04, 2.82], [2.87, 8.71, 0.26], [1.51, 6.65, 0.68], [2.49, 3.67, 1.47], [1.9, 10.47, 1.86], [1.62, 5.57, 9.07], [7.01, 4.59, 3.73], [6.23, 6.6, 0.53], [0.54, 0.68, 4.64], [5.05, 1.22, 10.78], [0.89, 4.77, 4.06], [6.14, 2.53, 5.33]], "Sr": [[8.64, 9.44, 6.44], [9.72, 10.93, 2.28], [2.78, 4.76, 6.93]], "Y": [[10.81, 6.64, 4.88], [2.58, 0.05, 3.98], [4.61, 2.69, 3.43], [6.02, 2.88, 7.83]]}}, "density": {"method": "The volume that VASP's r²SCAN+rVV10 gave after the learned potential's quench.", "known_error": "It was 4% from the measured density (root mean square) in 45 oxide glasses and dense films.", "g_per_cm3": 8.66}, "thermal_conductivity": {"method": "Calculated by the harmonic theory of Allen and Feldman, in r²SCAN+rVV10 without spin, by our plane-wave PAW DFT code. That relaxed the cell's atoms again at its volume, to 0.003 eV/Å, and found its force constants by perturbation theory, at 500 eV and Γ. They were interpolated to 4×4×4 wavevectors, with the long-ranged forces of the Born charges. A mode's diffusivity sums its couplings to the others by the heat flux, and we gave that sum's delta function a Gaussian's standard deviation of 1.1 meV, which is four spacings of the lower half of the modes. The modes have Bose–Einstein statistics, and the structure is frozen at every temperature. Anharmonicity, the long free paths of sound waves, any electrons' heat and a film's interfaces are left out.", "known_error": "It usually reads low, and it failed its check on films. For about 55 bulk oxide glasses at room temperature, it gave a median 0.8 of the measured value, and 0.65 to 1.1 for eight in ten. About a quarter of those were measured as diffusivities, which we multiplied by our own heat capacities. For 19 oxide and nitride films the median was 0.8 too, but that range was 0.5 to 1.6, and it predicted the changes between one laboratory's films no better than assuming none. In–Zn and In–Ga–Zn oxides read 0.45 to 0.75, and no oxide of Hf or Zr could be checked. Other temperatures are nearly unchecked, and the cold values can be much lower still, as Si₃N₄'s was at 100 K.", "at_300_k_w_per_m_k": 0.797, "along_x_y_and_z_at_300_k_w_per_m_k": [0.807, 0.773, 0.811], "by_temperature_w_per_m_k": {"100 K": 0.403, "150 K": 0.548, "200 K": 0.659, "250 K": 0.739, "300 K": 0.797, "400 K": 0.869, "500 K": 0.909, "600 K": 0.933}}, "dielectric_response": {"method": "Perturbation theory in r²SCAN+rVV10 by our DFT code, on a shifted 2×2×2 mesh, with the ions' part from the harmonic modes at Γ. One soft mode can dominate that part in a cell.", "known_error": "These weren't themselves checked against measurements. In 356 oxide cells both constants were a median 2% above those of a method in VASP, whose static constant erred by about 25% against measured oxides. That one was 1.6 to 1.8 times too high for five of nine films with much La or Zr, and only 0.4 to 0.6 of the four highest measured constants, those of Nb₂O₅, SrTa₂O₆, LaLuO₃ and a bismuth borate.", "electronic_dielectric_constant": 4.35, "static_dielectric_constant": 20.7, "mean_born_charges_e": {"Hf": 4.82, "N": -3.08, "O": -2.48, "Sr": 2.71, "Y": 3.9}}, "run_times": ["r²SCAN+rVV10 relaxation, perturbation theory with a field and Allen–Feldman sums in our DFT code (101 atoms): 863 s on 16 vCPUs (AMD EPYC)."]}